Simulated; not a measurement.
{"formula": "MoO3", "space_group": "Cmcm", "property": "surface energy and band edges", "of": {"face": "(0 1 0)", "termination": "O, with Mo at 1.66 Å beneath it as cut"}, "method": {"name": "r²SCAN+rVV10 on a slab, with HSE06 for the band edges that are marked so", "program": "dft", "known_error": "In our tests on ten faces, ionisation energies were on average 0.4 eV off in HSE06 and 0.8 in r²SCAN, and up to 1.1 and 1.7 too low (MgO), and seven faces' affinities 0.3 and 0.4 eV off on average, and up to 0.9 and 1.2; the surface energy is untested."}, "notes": ["Layers, chains or molecules can stay where the learned potential left them, with forces under the limit, so the outer atoms' moves are unsure.", "The cut breaks no bond between nearest neighbours.", "The slab is bare and stoichiometric. A learned potential (PET-OMat) chose its cut and starting positions, from which r²SCAN+rVV10 relaxed it, with its middle held. A reconstruction may have been missed."], "caution": "The crystal's structure or ground state is in some doubt; see the notes after the results.", "values": {"surface_energy_J_per_m2": 0.2, "cleavage_energy_meV_per_A2": 24.6, "ionisation_energy_eV": 8.34, "electron_affinity_eV": 8.0, "ionisation_energy_hse06_eV": 9.0, "electron_affinity_hse06_eV": 7.9, "gap_at_face_eV": 0.34, "tensile_surface_stress_averaged_over_directions_N_per_m": 0.4, "outer_atoms_move_out_from_slab_middle_A": {"O": 0.01}}, "measured": ["Measured on MoO3 (Pnma): electron affinity 6.4 eV.", "Measured on MoO3 (Pnma): ionisation energy 9.5 eV."], "structure": {"cell": {"a": 3.744, "b": 14.083, "c": 3.725}, "sites": [["Mo", "4c", 0, 0.1058, 0.25], ["O", "4c", 0, 0.2239, 0.25], ["O", "4c", 0, 0.5847, 0.25], ["O", "4c", 0, 0.931, 0.25]], "relaxed_in": "r²SCAN+rVV10", "starting_structure": "a calculated one from the Materials Project", "slab": {"atoms": 24, "thickness_A": 21.1, "surface_cell": {"a": 3.72, "b": 3.74, "gamma": 90.0}}}, "ground_state": {"method": "r²SCAN+rVV10", "program": "dft", "energy_above_hull_meV_per_atom": 47, "magnetic_order": "none"}, "notes_on_the_results": {"notes": ["The remaining notes are on the crystal's structure and ground state.", "The crystal lies 47 meV per atom above another structure of this formula, in space group P2_1/c.", "In r²SCAN+rVV10, a gap as narrow as this crystal's is often half the real one, or less."]}, "run_times": {"this_property": ["The learned potential PET-OMat, first guess at the structure, which DFT may not use (8 atoms): 8 s on 4 vCPUs (AMD EPYC).", "The learned potential PET-OMat, screening and relaxations of candidate slabs (at most 128 atoms, 14 faces): 4.0 min on 16 vCPUs (Intel Xeon).", "r²SCAN+rVV10 relaxation in a fixed cell, 2 runs (36 k-points, cell with vacuum, 5 steps): 9 s (16 atoms) and 12 s (24 atoms) on 16 vCPUs (AMD EPYC).", "r²SCAN+rVV10 single point, 3 runs: from 7 s (16 atoms, 25 k-points, cell with vacuum) to 18 s (16 atoms, 64 k-points, cell with vacuum) on 4 vCPUs, summing to 34 s.", "r²SCAN+rVV10 single point (24 atoms, 64 k-points, cell with vacuum): 9 s on 16 vCPUs (AMD EPYC).", "r²SCAN+rVV10 single point with band energies (24 atoms, 64 k-points, bands at 39 k-points, cell with vacuum): 10 s on 16 vCPUs (AMD EPYC).", "r²SCAN+rVV10 single point with band energies, 2 runs (8 atoms, bands at 1 k-point): 7 s (189 k-points) and 7 s (196 k-points) on 4 vCPUs (Intel Xeon).", "HSE06 single point with band energies (8 atoms, 189 k-points, bands at 2 k-points): 15 s on 16 vCPUs (AMD EPYC).", "HSE06 single point (16 atoms, 25 k-points, cell with vacuum): 38 s on 16 vCPUs (AMD EPYC).", "Together these used 93 vCPU-minutes."]}}